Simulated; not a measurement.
{"formula": "BaSc2Te4", "space_group": "Cmcm", "property": "electric field gradients and quadrupole couplings", "method": {"name": "r²SCAN+rVV10", "program": "dft", "known_error": "In our tests on 74 crystals, 83 quadrupole couplings of various elements lay typically 10% from the measured ones, and within 25% four times in five, though small ones can be far off."}, "notes": ["The gradients are for atoms at rest. Vzz is the tensor's principal value of largest size. A coupling is the size of eQVzz/h, for the isotope's tabulated quadrupole moment Q (Stone, IAEA, INDC(NDS)-0833, 2021). A site's number counts its element's sites in the structure's order.", "Spin–orbit coupling is left out, which can move the gradients at and beside Te. In our tests it moved some heavy elements' by next to nothing, and Bi's in Bi₂Se₃ by over half.", "The remaining notes are on the crystal's structure and ground state.", "With spin–orbit coupling a gap in r²SCAN+rVV10 is usually too narrow, so it needn't be nearer the real one than the gap without."], "caution": "Some of these results are doubtful; see the notes after them.", "structure": {"cell": {"a": 4.333, "b": 14.026, "c": 14.698}, "sites": [["Ba", "4c", 0, 0.1108, 0.25], ["Sc", "8f", 0, 0.3659, 0.0654], ["Te", "4a", 0, 0, 0], ["Te", "4c", 0, 0.4253, 0.25], ["Te", "8f", 0, 0.2668, 0.6083]], "relaxed_in": "r²SCAN+rVV10", "starting_structure": "a calculated one from the Alexandria database"}, "values": {"sites": {"Ba": {"Vzz_1e21_V_per_m2": 6.15, "asymmetry": 0.06, "isotope": "137Ba", "quadrupole_coupling_size_MHz": 35.1, "highest_NQR_line_MHz": 17.6}, "Sc": {"Vzz_1e21_V_per_m2": -2.52, "asymmetry": 0.25, "Vzz_axis": "towards a neighbouring Te", "isotope": "45Sc", "quadrupole_coupling_size_MHz": 13.4, "highest_NQR_line_MHz": 2.85}, "Te1": {"Vzz_1e21_V_per_m2": -9.53, "asymmetry": 0.87}, "Te2": {"Vzz_1e21_V_per_m2": -8.32, "asymmetry": 0.36}, "Te3": {"Vzz_1e21_V_per_m2": -5.85, "asymmetry": 0.41}}}, "ground_state": {"method": "r²SCAN+rVV10", "program": "dft", "energy_above_hull_meV_per_atom": 44, "magnetic_order": "none"}, "notes_on_the_results": {"notes": ["Where the asymmetry is near 1, Vzz's sign and axis say little.", "The remaining notes are on the crystal's structure and ground state.", "The crystal lies 44 meV per atom above another structure of this formula, one from the Materials Project in space group Pnma.", "In r²SCAN+rVV10, a gap as narrow as this crystal's is often half the real one, or less."]}, "run_times": {"this_property": ["r²SCAN+rVV10 single point with electric field gradients (14 atoms, 96 k-points): 36 s on 4 vCPUs (AMD EPYC)."]}}